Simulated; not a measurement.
{"material": "Ruddlesden–Popper Ba₄Zr₃O₁₀, as a (001) film at 0% biaxial strain", "wanted": "its permittivity, soft modes and gap, as a capacitor's dielectric", "series": ["Ruddlesden–Popper Baₙ₊₁ZrₙO₃ₙ₊₁, as a (001) film at 0% biaxial strain: n changes", "Ruddlesden–Popper A₄Zr₃O₁₀, as a (001) film at 0% biaxial strain: A changes", "Ruddlesden–Popper Ba₄M₃O₁₀, as a (001) film at 0% biaxial strain: M changes", "Ruddlesden–Popper Ba₄Zr₃O₁₀, as a (001) film under biaxial strain: the strain changes"], "method": "Plane-wave PAW DFT in VASP 6.6.1 (a patched build, r10 and r13), at 0 K and without spin, in a neutral periodic cell, Ba₈Zr₆O₂₀. It has a cutoff of 600 eV, mostly the GW potentials, a correction for Pulay stress, and 16 k-points, moved a quarter of a step off Γ. The learned potential PET-MAD searched for distortions from 33 shaken starts, and PBEsol relaxed its lowest minimum. Each functional relaxed the atoms and the lattice itself, and went on downhill wherever a vibration at Γ was unstable, alone or with a strain, whose stiffness was taken from the learned potential. So only distortions with this cell's period were tried. The film is a bulk cell with no surfaces, which can stretch and shear out of its plane. Its strain is counted from the stress-free cell's lattice in the same functional, made tetragonal at its own volume, and is positive in tension. Force constants are by central differences: along all 99 directions in PBEsol, and along the soft and polar ones (24 in r²SCAN+rVV10 and 24 in the LDA) in the others, with PBEsol's between the rest. Optical permittivities and Born charges are by perturbation theory, which VASP doesn't have for meta-GGAs. So each permittivity that is labelled r²SCAN+rVV10 has that functional's structure and forces, but PBEsol's optical part and Born charges on that structure. For fields of 1 MV/cm, the atoms are relaxed at fixed strain under the field's forces on their zero-field Born charges, with the symmetry that the field leaves. Gaps are on a finer mesh through Γ. A hybrid's is for the r²SCAN+rVV10 structure, as PBEsol's gap there plus the hybrid's change from it on a coarse mesh. The dielectric-dependent hybrid is PBE0 with its share of exact exchange set to 1 over PBEsol's mean optical permittivity there. In the LDA the force constants and the relaxations in a field have a real-space grid twice as fine as the structure's, since the force on Zr is sensitive to it.", "definitions": "Permittivities are relative and at fixed strain, for one domain with classical ions at 0 K, and have no part from moving walls, hopping defects or carriers. a, b and c are the conventional axes of the ideal Ruddlesden–Popper structure, as this cell deforms them. Where it shears them, values along a, b and c are along the three perpendicular directions that lie nearest to them. A mean is a third of the trace. A numerical range is for every force constant being 0.1 eV/Å² stiffer or softer, and a permittivity is given as over a value where a direction that carries a dipole is too flat to resolve. The permittivity between two fields is the change in electric displacement over the change in field, each applied to the relaxed cell. An axis's soft mode is the lowest transverse vibration that gives at least a tenth of the ions' permittivity along it, or else the one that gives most. Where several give about a tenth, a slight change in the forces can change which that is. Even with no strain, a film's plane can split equal vibrations, and so their share. Vibrations within 5 per cm of each other count as one. A negative frequency is an imaginary one. A polar distortion is one that allows a polarisation which the ions on their ideal sites wouldn't, and may be only a dopant's off-centring. Shifts are from the nearest ideal sites, less the anions' mean shift. Their polarisation has no part from the electrons, and includes that of the atoms that move around a dopant or vacancy, which isn't ferroelectricity. Space groups hold within 0.012 Å, and coordinations are Hoppe's effective ones. A cell's framework is the bonds of the cations on Zr's sites, up to 1.3 times each one's mean length. The cell counts as its phase while it keeps most of the ideal framework's bonds, gains few others, and keeps roughly its shape, so it may be tilted, distorted, or rebuilt around a dopant.", "known_errors": ["Against measurements, where the first method is judged by marks that were set beforehand. In these checks alone, a cell with any polar distortion counts as having a 1/ε of 0, since none of the measured crystals is ferroelectric.", "1/ε of zirconates, hafnates, scandates and like perovskites at room temperature, in r²SCAN+rVV10, PBEsol and the LDA: 22 values are off by a mean 10%, 13% and 11%, or with signs −2.5%, −8% and −2.3% (mark 20%). That passes.", "1/ε between undoped oxides or their axes, in r²SCAN+rVV10, PBEsol and the LDA: 20 changes are off by 23%, 24% and 26% of their mean size (mark 50%); the sign is right in 20, 20 and 20 of 20 (mark 80%). That passes. Scored again afterwards, with each polar cell's own permittivity: 20 changes are off by 24%, 26% and 26% of their mean size; the sign is right in 20, 19 and 20 of 20.", "Anatase's soft mode under strain, with no measurement on strained rutile, in r²SCAN+rVV10, PBEsol and the LDA: 3 changes are off by 113%, 121% and 62% of their mean size (mark 50%); the sign is right in 3, 3 and 3 of 3 (mark 100%). That misses.", "The permittivity in a field has no check against measurements for such oxides.", "Undoped oxides' soft modes at room temperature, in r²SCAN+rVV10, PBEsol and the LDA: 11 values are off by a mean 17%, 27% and 15%, or with signs −14%, −27% and −9% (mark 15%). That misses.", "Lattice constants from rutile to RuO₂, IrO₂ and SnO₂, in r²SCAN+rVV10, PBEsol and the LDA: 6 changes are off by 10%, 17% and 16% of their mean size (mark 20%); the sign is right in 6, 6 and 6 of 6 (mark 100%). That passes.", "Undoped oxides' lattice constants at room temperature, in r²SCAN+rVV10, PBEsol and the LDA: 12 values are off by a mean 0.2%, 0.3% and 1.2%, or with signs −0.2%, −0.3% and −1.2% (mark 0.5%). That passes.", "Undoped oxides' optical permittivity, which for the first method is PBEsol's on its structure, in r²SCAN+rVV10, PBEsol and the LDA: 7 values are off by a mean 15%, 16% and 15%, or with signs 15%, 16% and 15% (mark 10%). That misses.", "Undoped oxides' gaps, mostly optical ones, in HSE06, the dielectric-dependent hybrid, r²SCAN+rVV10, PBEsol and the LDA: 18 values are off by a mean 8%, 6%, 29%, 42% and 40%, or with signs −2.6%, 3.0%, −29%, −42% and −40% (mark 10%); 11 changes are off by 38%, 20%, 38%, 48% and 43% of their mean size (mark 50%); the sign is right in 10, 11, 10, 9 and 10 of 11 (mark 80%). That passes.", "A ferroelectric cell's permittivity is that of one frozen domain. So a dopant or strain that makes it more polar can lower it here, and yet raise it at room temperature, by bringing the Curie point nearer. No such permittivity has a check against measurements.", "A finer k-mesh moved a soft mode's force constant by up to 0.1 eV/Å² in rutile, anatase and SrTiO₃, which is about 3% of a permittivity of 100, and 30% of one of 1,000. Equivalent axes can differ by as much. Four cases were repeated whole on finer meshes, which moved their gaps by under 1%.", "In the first 63 repeats in Quantum ESPRESSO, with other potentials, PBEsol's 1/ε differed by a median 3%. Soft crystals differed more: KTaO₃'s permittivity was about 330 here and 2,500 there, and BaO's 109 and 75.", "The learned potential slightly favours polar forms. Of the first 135 cells that were searched again from another seed, two ended lower, by 1 and 4 meV per formula unit. "], "doubts": ["Some of these results are doubtful; see the notes after them."], "static_permittivity_normal_to_the_film": {"r²SCAN+rVV10": 27.5, "PBEsol": 30.3, "LDA": 28.1}, "static_permittivity_along_a_b_c": {"r²SCAN+rVV10": [44.7, 44.7, 27.5], "PBEsol": [53.4, 53.4, 30.3], "LDA": [48.2, 48.2, 28.1]}, "mean_static_permittivity": {"r²SCAN+rVV10": 39.0, "PBEsol": 45.7, "LDA": 41.5}, "principal_static_permittivities": {"r²SCAN+rVV10": [27.5, 44.7, 44.7], "PBEsol": [30.3, 48.3, 58.5], "LDA": [28.1, 42.1, 54.2]}, "optical_permittivity_along_a_b_c": {"PBEsol on the r²SCAN+rVV10 structure": [4.74, 4.74, 4.78], "PBEsol": [4.75, 4.75, 4.77], "LDA": [4.74, 4.74, 4.77]}, "normal to the film": {"static_permittivity's_numerical_range": {"r²SCAN+rVV10": [27.0, 28.0], "PBEsol": [29.6, 31.0], "LDA": [27.6, 28.7]}, "permittivity_between_fields_of_±1_MV_per_cm": {"r²SCAN+rVV10": 27.5, "PBEsol": 30.2, "LDA": 28.1}, "polarisation_gained_in_each_field_uC_per_cm2": {"r²SCAN+rVV10": [2.34, 2.34], "PBEsol": [2.59, 2.59], "LDA": [2.4, 2.4]}, "energy_stored_in_each_field_J_per_cm3": {"r²SCAN+rVV10": [1.17, 1.17], "PBEsol": [1.29, 1.29], "LDA": [1.2, 1.2]}}, "soft_mode_along_a_b_c_per_cm": {"r²SCAN+rVV10": [111, 111, 134], "PBEsol": [95, 95, 126], "LDA": [100, 100, 133]}, "its_share_of_the_ions'_permittivity": {"r²SCAN+rVV10": [0.58, 0.58, 0.43], "PBEsol": [0.37, 0.37, 0.46], "LDA": [0.39, 0.39, 0.45]}, "the_cell's_lowest_and_highest_optical_vibration_per_cm": {"PBEsol": [18, 782]}, "gap_eV": {"r²SCAN+rVV10": 3.72, "PBEsol": 3.2, "LDA": 3.22, "HSE06": 4.72, "dielectric-dependent hybrid": 5.1}, "dielectric-dependent_hybrid's_share_of_exact_exchange": 0.21, "space_group": {"r²SCAN+rVV10": "I4/mmm", "PBEsol": "Cmce", "LDA": "Cmce"}, "a_b_c_A": {"r²SCAN+rVV10": [4.193, 4.193, 30.173], "PBEsol": [4.182, 4.182, 29.985], "LDA": [4.15, 4.15, 29.733]}, "angles_deg": {"r²SCAN+rVV10": [90.0, 90.0, 90.0], "PBEsol": [90.0, 90.0, 90.0], "LDA": [90.0, 90.0, 90.0]}, "volume_per_formula_unit_A3": {"r²SCAN+rVV10": 265.23, "PBEsol": 262.25, "LDA": 256.08}, "mean_polar_shift_of_Zr_along_a_b_c_A": {"r²SCAN+rVV10": [0.0, 0.0, 0.0], "PBEsol": [0.0, 0.0, 0.0], "LDA": [0.0, 0.0, 0.0]}, "mean_angle_at_the_anions_that_join_octahedra_deg": {"r²SCAN+rVV10": 179.2, "PBEsol": 174.2, "LDA": 173.1}, "saddles_that_it_left": {"PBEsol": ["I4/mmm, with a vibration of 51i per cm, for a gain of 5.20 meV per formula unit"]}, "as_a_film": {"normal_along_a_b_c": [0.0, 0.0, 1.0], "mean_stress_in_the_plane_GPa": {"r²SCAN+rVV10": 0.0, "PBEsol": 0.0, "LDA": 0.0}, "energy_over_the_stress-free_cell_meV_per_formula_unit": {"r²SCAN+rVV10": 0.0, "PBEsol": 0.2, "LDA": 0.6}}, "what_explains_them_in_r²SCAN+rVV10": {"by_element": {"Ba": {"mean_bond_A": 2.914, "shortest_bond_A": 2.627, "coordination": 10.3, "largest_shift_A": 0.06, "mean_PBEsol_born_charge_along_a_b_c_e": [2.65, 2.65, 2.88]}, "Zr": {"mean_bond_A": 2.099, "shortest_bond_A": 2.089, "coordination": 6.0, "largest_shift_A": 0.05, "mean_PBEsol_born_charge_along_a_b_c_e": [6.02, 6.02, 5.7]}, "O": {"largest_shift_A": 0.05, "mean_PBEsol_born_charge_along_a_b_c_e": [-2.86, -2.86, -2.86]}}, "framework's_bonds": {"ideal": 36, "lost": 0, "new": 0}, "valence_edge": {"over_the_mean_potential_at_the_oxygen_cores_eV": 121.6, "elements'_shares": {"O": 0.99}}, "conduction_edge": {"over_the_mean_potential_at_the_oxygen_cores_eV": 125.32, "elements'_shares": {"Zr": 0.89, "Ba": 0.07}}}, "changes": {"from": "Ruddlesden–Popper Ba₄Zr₃O₁₀, stress-free", "1000 over the mean static permittivity": {"r²SCAN+rVV10": 0.0, "PBEsol": -0.2, "LDA": -0.3, "methods_agree_on_the_sign": "too close to tell"}, "the gap, in eV": {"r²SCAN+rVV10": 0.0, "PBEsol": 0.0, "LDA": 0.0, "HSE06": 0.0, "dielectric-dependent hybrid": 0.0, "methods_agree_on_the_sign": "too close to tell"}}, "r²SCAN+rVV10_structure": {"cell_A": [[4.193, 4.193, 0.0], [4.193, -4.193, 0.0], [-2.096, -2.096, -15.086]], "fractional_positions": {"Ba": "0.2038 0.5000 0.4076; 0.0689 0.5000 0.1379; 0.7038 0.0000 0.4076; 0.2962 0.0000 0.5924; 0.5689 0.0000 0.1379; 0.4311 0.0000 0.8621; 0.7962 0.5000 0.5924; 0.9311 0.5000 0.8621", "Zr": "0.3601 0.5000 0.7202; 0.1399 0.0000 0.2798; 0.8601 0.0000 0.7202; 0.0000 0.0000 0.0000; 0.6399 0.5000 0.2798; 0.5000 0.5000 0.0000", "O": "0.1111 0.2500 0.7221; 0.1111 0.7500 0.7221; 0.2909 0.5000 0.5818; 0.4305 0.5000 0.8609; 0.3889 0.2500 0.2779; 0.6111 0.2500 0.7221; 0.2091 0.0000 0.4182; 0.7909 0.0000 0.5818; 0.0695 0.0000 0.1391; 0.9305 0.0000 0.8609; 0.2500 0.2500 0.0000; 0.3889 0.7500 0.2779; 0.6111 0.7500 0.7221; 0.2500 0.7500 0.0000; 0.8889 0.7500 0.2779; 0.8889 0.2500 0.2779; 0.7091 0.5000 0.4182; 0.5695 0.5000 0.1391; 0.7500 0.7500 0.0000; 0.7500 0.2500 0.0000"}}, "notes_on_the_results": {"doubts": ["In PBEsol and the LDA a vibration is so flat that the space group, and the directions of any tilts or polarisation, aren't settled."]}, "run_times": ["a search with the learned potential PET-MAD, 2 runs (34 atoms): 87 to 88 s each on 16 vCPUs (Intel Xeon).", "PBEsol relaxation in VASP, 6 runs (34 atoms): 260 to 1,091 s each on 32 vCPUs (AMD EPYC, Intel Xeon).", "PBEsol forces on displaced atoms in VASP, 12 runs (34 atoms): 1,113 to 1,936 s each on 32 vCPUs (AMD EPYC, Intel Xeon).", "r²SCAN+rVV10 relaxation in VASP, 4 runs (34 atoms): 2,056 to 2,545 s each on 32 vCPUs (AMD EPYC, Intel Xeon).", "PBEsol permittivity and Born charges by perturbation theory in VASP, 3 runs (34 atoms): 2,631 to 3,315 s each on 32 vCPUs (AMD EPYC, Intel Xeon).", "r²SCAN+rVV10 forces on displaced atoms in VASP, 10 runs (34 atoms): 899 to 1,897 s each on 32 vCPUs (AMD EPYC, Intel Xeon).", "r²SCAN+rVV10 relaxation under constant forces in VASP (34 atoms): 1,112 s on 32 vCPUs (AMD EPYC).", "r²SCAN+rVV10 levels on a fine mesh in VASP (34 atoms): 543 s on 32 vCPUs (Intel Xeon).", "PBEsol relaxation under constant forces in VASP (34 atoms): 325 s on 32 vCPUs (Intel Xeon).", "PBEsol levels on a fine mesh in VASP, 3 runs (34 atoms): 157 to 351 s each on 32 vCPUs (AMD EPYC, Intel Xeon).", "LDA relaxation in VASP, 3 runs (34 atoms): 373 to 844 s each on 32 vCPUs (AMD EPYC, Intel Xeon).", "LDA forces on displaced atoms in VASP, 6 runs (34 atoms): 892 to 1,873 s each on 32 vCPUs (AMD EPYC, Intel Xeon).", "LDA permittivity and Born charges by perturbation theory in VASP (34 atoms): 2,239 s on 32 vCPUs (AMD EPYC).", "LDA relaxation under constant forces in VASP (34 atoms): 421 s on 32 vCPUs (Intel Xeon).", "LDA levels on a fine mesh in VASP (34 atoms): 244 s on 32 vCPUs (AMD EPYC).", "HSE06 single point in VASP, 2 runs (34 atoms): 1,171 to 1,595 s each on 32 vCPUs (Intel Xeon).", "dielectric-dependent hybrid single point in VASP (34 atoms): 1,689 s on 32 vCPUs (AMD EPYC)."]}